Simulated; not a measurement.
{"series": "The ions of MCp(NMe3), in the gas", "what_changes": "the central atom, M", "about": "These values are gathered from the members' own records, and the series may have further members that aren't given here. A pair of members is compared in the methods that have both. The methods disagree on it if two put it in opposite orders, each by more than any stated margin, and it's otherwise too close to tell if one is within that margin. Signs are counted likewise. A percentage is null where the mean size is within the margin. Agreement between methods doesn't show that they're right.", "quantities": [{"quantity": "the vertical ionisation energy, in eV", "methods_and_checks": ["Single points in PySCF, in a triple-zeta basis with diffuse functions (quadruple zeta for CCSD(T)), on ωB97X-D3(BJ) structures, with a shared spin–orbit shift and, unless the value is vertical, zero-point energy. A member may never have been made. The check that follows covers only the members that are marked as within it. On 24 measured vertical ionisation energies of transition metals' compounds (d⁰ and d¹⁰ halides and oxides, metallocenes and two carbonyls), ωB97M-V is off by a mean of 0.22 eV (2.3%), which passes the limit of 5% that was set beforehand, as do its trends."], "members": [{"member": "CoCp(NMe3)", "ωB97M-V": 5.57, "PBE0-D3(BJ)": 5.48, "r²SCAN-D4": 5.68, "B2GP-PLYP-D3(BJ)": 5.94}, {"member": "RhCp(NMe3)", "ωB97M-V": 5.77, "PBE0-D3(BJ)": 5.75, "r²SCAN-D4": 5.75, "B2GP-PLYP-D3(BJ)": 5.68}, {"member": "IrCp(NMe3)", "note": "In PBE0-D3(BJ) and r²SCAN-D4, IrCp(NMe3)⁺ at the neutral's structure slid away from the electronic state that it started in.", "ωB97M-V": 5.6, "PBE0-D3(BJ)": 5.55, "r²SCAN-D4": 5.57, "B2GP-PLYP-D3(BJ)": 5.6}, {"member": "CuCp(NMe3)", "note": "The double hybrid lies 0.86 eV outside the other functionals' range for this value. Either side may be wrong, as where one determinant describes a species badly.", "ωB97M-V": 6.74, "PBE0-D3(BJ)": 6.59, "r²SCAN-D4": 6.5, "B2GP-PLYP-D3(BJ)": 7.6}], "agreement": {"margin": 0.05, "all methods": {"on_each_member's_sign": {"agree": 4, "disagree": 0}, "on_each_pair's_order": {"agree": 4, "disagree": 2}}, "PBE0-D3(BJ) against ωB97M-V": {"on_each_member's_sign": {"agree": 4, "disagree": 0}, "on_each_pair's_order": {"agree": 5, "disagree": 0, "too_close_to_tell": 1}, "mean_difference": -0.0775, "mean_absolute_difference_as_percent_of_the_mean_size": 1.3, "mean_absolute_difference_in_changes_between_members_as_percent_of_their_mean_size": 11.7}, "r²SCAN-D4 against ωB97M-V": {"on_each_member's_sign": {"agree": 4, "disagree": 0}, "on_each_pair's_order": {"agree": 5, "disagree": 0, "too_close_to_tell": 1}, "mean_difference": -0.045, "mean_absolute_difference_as_percent_of_the_mean_size": 1.7, "mean_absolute_difference_in_changes_between_members_as_percent_of_their_mean_size": 28.8}, "B2GP-PLYP-D3(BJ) against ωB97M-V": {"on_each_member's_sign": {"agree": 4, "disagree": 0}, "on_each_pair's_order": {"agree": 4, "disagree": 1, "too_close_to_tell": 1}, "mean_difference": 0.285, "mean_absolute_difference_as_percent_of_the_mean_size": 5.6, "mean_absolute_difference_in_changes_between_members_as_percent_of_their_mean_size": 87.5}}}, {"quantity": "the adiabatic ionisation energy, in eV", "methods_and_checks": ["Single points in PySCF, in a triple-zeta basis with diffuse functions (quadruple zeta for CCSD(T)), on ωB97X-D3(BJ) structures, with a shared spin–orbit shift and, unless the value is vertical, zero-point energy. A member may never have been made. Each ion has the lowest form that any start reached. Other isomers weren't searched for, and may lie lower. The check that follows covers only the members that are marked as within it. On 23 measured adiabatic ionisation energies of transition metals' compounds (small oxides, carbonyls, Cp compounds and three monofluorides), ωB97M-V is off by a mean of 0.22 eV (2.9%), which passes the limit of 5% that was set beforehand, as do its trends."], "members": [{"member": "CoCp(NMe3)", "ωB97M-V": 5.55, "PBE0-D3(BJ)": 5.45, "r²SCAN-D4": 5.63, "B2GP-PLYP-D3(BJ)": 5.91}, {"member": "RhCp(NMe3)", "ωB97M-V": 5.5, "PBE0-D3(BJ)": 5.44, "r²SCAN-D4": 5.45, "B2GP-PLYP-D3(BJ)": 5.35}, {"member": "IrCp(NMe3)", "note": "IrCp(NMe3)⁺ has 1 new Ir–H contact at a bonding distance (1.85 Å). So this value isn't comparable with an intact ion's.", "ωB97M-V": 5.28, "PBE0-D3(BJ)": 5.2, "r²SCAN-D4": 5.3, "B2GP-PLYP-D3(BJ)": 5.22}, {"member": "CuCp(NMe3)", "note": "The methods disagree on the form of CuCp(NMe3)⁺: another is lower in B2GP-PLYP-D3(BJ), by up to 0.74 eV. The double hybrid lies 0.75 eV outside the other functionals' range for this value. Either side may be wrong, as where one determinant describes a species badly.", "ωB97M-V": 6.62, "PBE0-D3(BJ)": 6.47, "r²SCAN-D4": 6.38, "B2GP-PLYP-D3(BJ)": 7.37}], "agreement": {"margin": 0.05, "all methods": {"on_each_member's_sign": {"agree": 4, "disagree": 0}, "on_each_pair's_order": {"agree": 5, "disagree": 0, "too_close_to_tell": 1}}, "PBE0-D3(BJ) against ωB97M-V": {"on_each_member's_sign": {"agree": 4, "disagree": 0}, "on_each_pair's_order": {"agree": 5, "disagree": 0, "too_close_to_tell": 1}, "mean_difference": -0.0975, "mean_absolute_difference_as_percent_of_the_mean_size": 1.7, "mean_absolute_difference_in_changes_between_members_as_percent_of_their_mean_size": 7.1}, "r²SCAN-D4 against ωB97M-V": {"on_each_member's_sign": {"agree": 4, "disagree": 0}, "on_each_pair's_order": {"agree": 5, "disagree": 0, "too_close_to_tell": 1}, "mean_difference": -0.0475, "mean_absolute_difference_as_percent_of_the_mean_size": 1.7, "mean_absolute_difference_in_changes_between_members_as_percent_of_their_mean_size": 25.3}, "B2GP-PLYP-D3(BJ) against ωB97M-V": {"on_each_member's_sign": {"agree": 4, "disagree": 0}, "on_each_pair's_order": {"agree": 5, "disagree": 0, "too_close_to_tell": 1}, "mean_difference": 0.225, "mean_absolute_difference_as_percent_of_the_mean_size": 5.8, "mean_absolute_difference_in_changes_between_members_as_percent_of_their_mean_size": 76.7}}}, {"quantity": "the adiabatic electron affinity, in eV", "methods_and_checks": ["Single points in PySCF, in a triple-zeta basis with diffuse functions (quadruple zeta for CCSD(T)), on ωB97X-D3(BJ) structures, with a shared spin–orbit shift and, unless the value is vertical, zero-point energy. A member may never have been made. Each ion has the lowest form that any start reached. Other isomers weren't searched for, and may lie lower. The check that follows covers only the members that are marked as within it. On 36 measured adiabatic electron affinities of transition metals' compounds (mostly oxides and carbonyls, with only two halides), ωB97M-V is off by a mean of 0.20 eV (9.8%), which passes the limit of 12% that was set beforehand, as do its trends."], "members": [{"member": "CoCp(NMe3)", "note": "CoCp(NMe3)⁻ has 1 stretched or broken Co–N bond (4.87 Å). Without the long bond, its pieces are C5H5Co (Hirshfeld charge -0.92) and C3H9N (Hirshfeld charge -0.08). So this value isn't comparable with an intact ion's. In ωB97M-V the anion lies above the neutral and a free electron, so it's at best metastable.", "ωB97M-V": -0.59, "PBE0-D3(BJ)": -0.45, "r²SCAN-D4": -0.44, "B2GP-PLYP-D3(BJ)": -0.63}, {"member": "RhCp(NMe3)", "note": "In ωB97M-V the anion lies above the neutral and a free electron, so it's at best metastable. The methods disagree on the spin of RhCp(NMe3)⁻: the quartet is lower in B2GP-PLYP-D3(BJ), by up to 0.07 eV. The relaxed RhCp(NMe3)⁻ is taken as the doublet in every method. In the reference determinant of B2GP-PLYP-D3(BJ), RhCp(NMe3)⁻ is a mixture of spins (⟨S²⟩ is 1.68, against 0.75 for a pure doublet), which makes B2GP-PLYP-D3(BJ) less sure. Its own record has more doubts.", "ωB97M-V": -0.07, "PBE0-D3(BJ)": -0.04, "r²SCAN-D4": 0.08}, {"member": "IrCp(NMe3)", "note": "IrCp(NMe3)⁻ has 1 stretched or broken Ir–C bond (3.09 Å). So this value isn't comparable with an intact ion's.", "ωB97M-V": 0.1, "PBE0-D3(BJ)": 0.17, "r²SCAN-D4": 0.28, "B2GP-PLYP-D3(BJ)": 0.34}, {"member": "CuCp(NMe3)", "note": "CuCp(NMe3)⁻ has 1 stretched or broken Cu–N bond (6.48 Å). Without the long bond, its pieces are C5H5Cu (Hirshfeld charge -0.95) and C3H9N (Hirshfeld charge -0.05). So this value isn't comparable with an intact ion's. In ωB97M-V the anion lies above the neutral and a free electron, so it's at best metastable.", "ωB97M-V": -0.6, "PBE0-D3(BJ)": -0.5, "r²SCAN-D4": -0.56, "B2GP-PLYP-D3(BJ)": -0.7}]}, {"quantity": "the peak of the total cross section for ionisation by electrons, in Å²", "methods_and_checks": ["The binary-encounter-Bethe (BEB) model, on PySCF's Hartree–Fock orbitals with its threshold moved to DFT's ionisation energy, or on G₀W₀'s levels from ωB97X-D3(BJ). Both have core potentials beyond Ne. On 1 measured peak cross section of a transition metal's compound, BEB on Hartree–Fock's levels is off by 0.30 Å² (2.0%), but that is too few to judge."], "members": [{"member": "CoCp(NMe3)", "BEB on Hartree–Fock's levels": 25.2, "BEB on G₀W₀'s levels": 30.0}, {"member": "RhCp(NMe3)", "BEB on Hartree–Fock's levels": 28.4, "BEB on G₀W₀'s levels": 34.2}, {"member": "IrCp(NMe3)", "BEB on Hartree–Fock's levels": 29.5, "BEB on G₀W₀'s levels": 35.5}, {"member": "CuCp(NMe3)", "BEB on Hartree–Fock's levels": 24.3, "BEB on G₀W₀'s levels": 28.2}], "agreement": {"BEB on G₀W₀'s levels against BEB on Hartree–Fock's levels": {"on_each_member's_sign": {"agree": 4, "disagree": 0}, "on_each_pair's_order": {"agree": 6, "disagree": 0}, "mean_difference": 5.13, "mean_absolute_difference_as_percent_of_the_mean_size": 19.1, "mean_absolute_difference_in_changes_between_members_as_percent_of_their_mean_size": 38.8}}}, {"quantity": "the mean static electronic polarisability, in Å³", "methods_and_checks": ["ωB97M-V without its VV10 term, in PySCF, with all electrons in x2c-TZVPPall and diffuse functions. The polarisability is the electronic part alone, from the dipole in small static fields. The check that follows covers only the members that are marked as within it. On 16 measured polarisabilities (of hydrides, halides, three metallocenes and OsO4), ωB97M-V is off by a mean of 0.31 Å³ (3.6%), which passes the limit of 6% that was set beforehand, as do its trends."], "members": [{"member": "CoCp(NMe3)", "ωB97M-V": 18.9}, {"member": "RhCp(NMe3)", "ωB97M-V": 20.6}, {"member": "IrCp(NMe3)", "ωB97M-V": 21.2}, {"member": "CuCp(NMe3)", "ωB97M-V": 18.6}]}]}